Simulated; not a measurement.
{"formula": "Cs2BiPuO6", "space_group": "Fm-3m", "property": "refractive index and optical absorption", "method": {"name": "r²SCAN by independent particles, moved to HSE06's gap, without excitons, local fields, phonons or spin–orbit coupling", "program": "dft", "known_error": "We have no test on magnets, and in our tests on 54 other crystals with direct gaps over 1.2 eV, it missed the refractive index measured below the gap by 3% on average."}, "notes": ["Spin–orbit coupling, which is left out, splits a partly filled f shell, and may change the gap and this spectrum markedly.", "The onsets share the error of HSE06's gap. We have no test on such magnets, and in our tests on four magnetic dioxides of actinides HSE06 missed the measured gap by 0.3 eV on average.", "The remaining notes are on the crystal's structure and ground state.", "A partly filled 5f shell has several states in r²SCAN, and a calculation can end in one that is up to 0.1 eV per atom above the lowest, with another gap and another ranking of the magnetic orders.", "r²SCAN puts the filled 5f levels of plutonium too high and the empty ones too low, so the real gap may be much wider than r²SCAN's, as it was by 1.5 to 2 eV in our tests of three dioxides.", "With spin–orbit coupling a gap in r²SCAN is usually too narrow, so it needn't be nearer the real one than the gap without.", "r²SCAN can choose the wrong magnetic order, or give one to a crystal that really has none."], "caution": "Some of these results are doubtful; see the notes after them.", "structure": {"cell": {"a": 8.829}, "sites": [["Cs", "8c", 0.25, 0.25, 0.25], ["Bi", "4a", 0, 0, 0], ["Pu", "4b", 0.5, 0.5, 0.5], ["O", "24e", 0.2707, 0, 0]], "relaxed_in": "r²SCAN", "starting_structure": "a calculated one from the Alexandria database"}, "values": {"refractive_index_at_long_wavelengths": 2.57, "electronic_permittivity": 6.61, "refractive_index_at_589_nm": 2.91, "abbe_number": null, "onset_of_direct_absorption_at_1_per_μm_eV": 2.54, "onset_above_band_gap_eV": 0.23, "onset_of_direct_absorption_at_10_per_μm_eV": 2.84, "direct_absorption_at_589_nm_per_μm": 0, "efficiency_of_an_ideal_solar_cell_0.5_μm_thick_by_direct_absorption_percent": 10.4}, "ground_state": {"method": "r²SCAN", "program": "dft", "energy_above_hull_meV_per_atom": 35, "magnetic_order": "antiferromagnetic"}, "notes_on_the_results": {"notes": ["Every transition is moved up by 0.78 eV, which makes the least direct gap 2.52 eV, as in HSE06. The band gap in HSE06 is 2.31 eV, and without phonons nothing is absorbed between the two.", "The transition across r²SCAN's least direct gap is forbidden or nearly so: its Kane energy 2|p|²/m is under 0.01 eV. The first transition at that point whose mean Kane energy is 1 eV or more lies 0.75 eV higher.", "The polarisations' onsets lie close together: their spread, from where one reaches 1 per μm to where all do, is 0.01 eV.", "Up to 10 eV, the mean ε₂, smoothed by 0.1 eV, has 5 peaks, of which the lowest in energy and the most prominent are 14 at 3.3 eV, 7.3 at 5.2 eV, 5.3 at 6.5 eV and 2.2 at 8.3 eV.", "The mean index rises by 0.5731 from 656 to 486 nm, for an Abbe number of 3.3, which doesn't count, since the crystal absorbs at or near those wavelengths.", "Sunlight (AM1.5G) offers 8.8 mA/cm² above the band gap of 2.31 eV, of which a film 500 nm thick on a mirror, with no reflection at its front, absorbs 5.7 by direct transitions. With only the radiative loss of a perfect absorber with that gap, a film's efficiency would be 10.4%.", "In a magnet one shift for all transitions is crude, and those within an ion's own shell, which colour many such crystals, are missing. Its magnetic order, with its orbitals, has less symmetry than the given structure, and so adds to any difference between polarisations. Domains, or warmth, would average that part out. With Bi and Pu, spin–orbit coupling could lower the edge by anything from almost nothing to about 1.2 eV, and no value from this spectrum is corrected for that. If p, d or f levels of Bi and Pu form a band edge, spin–orbit coupling mixes them, which can brighten a weak or forbidden transition, though not one that parity forbids. r²SCAN misplaces the f levels of Pu, so the transitions from or to them are unreliable.", "The order of its spins splits polarisations that the given structure makes alike, so the spread of the onsets is unsure, and the birefringence may owe something to that order.", "The remaining notes are on the crystal's structure and ground state.", "The ground state's moments on plutonium are the spins alone, without the orbital moments that spin–orbit coupling brings. The real moments on plutonium, and their order, may be quite different, or they may vanish."]}, "run_times": {"this_property": ["HSE06 single point with band energies (20 atoms, 25 k-points, bands at 4 k-points, spin-polarised): 5.7 min on 16 vCPUs (Intel Xeon).", "PBEsol+U single point, 2 runs (20 atoms, 16 k-points, spin-polarised): 15 to 30 s each on 4 vCPUs (Intel Xeon).", "PBEsol+U search for the lowest filling of the orbitals (20 atoms, 16 k-points, spin-polarised, light settings): 19 s on 4 vCPUs (Intel Xeon).", "HSE06 single point (20 atoms, 25 k-points, spin-polarised): 2.5 min on 16 vCPUs (Intel Xeon).", "r²SCAN single point with independent-particle optics, 2 runs (20 atoms, 108 k-points, spin-polarised): 43 s (1 k-point for the optics, 55 empty bands) and 8.2 min (94 empty bands, k·p interpolation between the k-points) on 16 vCPUs (Intel Xeon).", "Together these used 4.6 vCPU-hours."]}}